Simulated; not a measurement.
{"formula": "Na2HgO2", "space_group": "I4/mmm", "property": "refractive index and optical absorption", "method": {"name": "r²SCAN by independent particles, moved to HSE06's gap, without excitons, local fields, phonons or spin–orbit coupling", "program": "dft", "known_error": "In our tests on 54 crystals with direct gaps over 1.2 eV, it missed the refractive index measured below the gap by 3% on average, while Abbe numbers were about a quarter too high, and absorption near the edge was often only half the measured."}, "notes": ["If p, d or f levels of Hg form a band edge, spin–orbit coupling mixes them, which can brighten a weak or forbidden transition, though not one that parity forbids, and can shrink the spread between polarisations.", "The onsets share the error of HSE06's gap. In our tests on 150 semiconductors to which it gave 1 to 4 eV, HSE06 missed the measured gap by 0.3 eV on average, and was up to about 1 eV too narrow in ionic ones.", "Coordinates of k are in the reciprocal axes of the conventional cell.", "The remaining notes are on the crystal's structure and ground state.", "The gap in r²SCAN is typically 20 to 30% too narrow, by our tests."], "caution": "The crystal's structure or ground state is in some doubt; see the notes after the results.", "values": {"refractive_index_at_long_wavelengths": 1.94, "electronic_permittivity": 3.78, "refractive_index_at_589_nm": 2.01, "refractive_index_at_589_nm_by_polarisation": {"across c": 1.85, "along c": 2.31}, "birefringence_at_long_wavelengths": 0.402, "birefringence_at_589_nm": 0.458, "abbe_number": 18, "onset_of_direct_absorption_at_1_per_μm_eV": 3.75, "onset_above_band_gap_eV": 0.8, "onset_of_direct_absorption_at_10_per_μm_eV": 4.11, "direct_absorption_at_589_nm_per_μm": 0, "efficiency_of_an_ideal_solar_cell_0.5_μm_thick_by_direct_absorption_percent": 0.9}, "structure": {"cell": {"a": 3.388, "c": 13.296}, "sites": [["Na", "4e", 0, 0, 0.3229], ["Hg", "2a", 0, 0, 0], ["O", "4e", 0, 0, 0.1487]], "relaxed_in": "r²SCAN", "starting_structure": "a measured one from the Crystallography Open Database"}, "ground_state": {"method": "r²SCAN", "program": "dft", "energy_above_hull_meV_per_atom": 0, "magnetic_order": "none"}, "notes_on_the_results": {"notes": ["Every transition is moved up by 0.87 eV, which makes the least direct gap 3.04 eV, as in HSE06. The band gap in HSE06 is 2.95 eV, and without phonons nothing is absorbed between the two.", "The transition across r²SCAN's least direct gap, at a point near k = (0.51, 0, 0), is forbidden or nearly so: its Kane energy 2|p|²/m is under 0.01 eV. No transition at that point up to 3.0 eV higher has a mean Kane energy of 1 eV.", "Direct absorption that is under 1 per μm, but can still matter in a thick piece, begins at the least direct gap of 3.04 eV.", "Some polarisation reaches 1 per μm at 3.68 eV, and at 3.91 eV all of them do, a spread of 0.24 eV. By axis, it is first reached at 3.68 eV across c and 3.91 eV along c.", "Up to 10 eV, the mean ε₂, smoothed, has peaks of 2.7 at 4.7 eV, 6.8 at 6.4 eV, 6.1 at 7.4 eV and 1.8 at 9.5 eV.", "Sunlight (AM1.5G) offers 2.1 mA/cm² above the band gap of 2.95 eV, of which a film 500 nm thick on a mirror, with no reflection at its front, absorbs 0.4 by direct transitions. With only the radiative loss of a perfect absorber with that gap, a film's efficiency would be 0.9%.", "Spin–orbit coupling, which is left out, narrows the band gap by 0.07 eV, but hardly changes the least direct one.", "The remaining notes are on the crystal's structure and ground state.", "Learned potentials relaxed some other structures of this formula and put them higher, and DFT didn't calculate them, so one may still be lower."]}, "run_times": {"this_property": ["HSE06 single point with band energies, 2 runs (5 atoms, 147 k-points): 9 s (bands at 1 k-point) and 12 s (bands at 3 k-points) on 16 vCPUs (AMD EPYC).", "r²SCAN single point with independent-particle optics, 2 runs (5 atoms, 243 k-points): 6 s (1 k-point for the optics, 9 empty bands) and 17 s (17 empty bands) on 4 vCPUs (AMD EPYC).", "Together these used 7.1 vCPU-minutes."]}}